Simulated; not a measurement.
{"material": "amorphous In₈₉Sn₁₁ oxide", "family": "amorphous oxide semiconductors", "design": {"base": "In", "second": "Sn", "second_percent": 11, "third": null, "third_percent": 0, "fourth": null, "fourth_percent": 0}, "nominal_atomic_percent": {"In": 34.83, "O": 60.86, "Sn": 4.31}, "method": "One cell of this glass, which learned potentials quenched from the melt and DFT then relaxed. One cell's values scatter about the glass's. Springs kept the hot anions from pairing. So fast a quench leaves more disorder than a real glass has, and the composition may really crystallise or unmix. VASP then calculated the cells in r²SCAN+rVV10 at one k-point, without spin. A cell counts as relaxed if no force is over 0.15 eV/Å. A learned potential proposes how the ions follow a strain or a field, and directions in which it slides are pinned. That can leave one cell's modulus a fifth too high. The moduli are Voigt's averages, an upper bound. Neighbours are counted within 1.32 times the cation's usual distance to its three nearest anions, and their means are over the cations. The mean bond length averages each kind of bond's median. The formation energy is from the elements' crystals and molecules, whose runs had their own cutoff and k-meshes, with no correction. The electrons' responses are plain r²SCAN's. ε∞ is from our DFT code, by perturbation theory on a 3×3×3 mesh, with the cells as VASP had relaxed them. The ions' part of κ is VASP's, with Born charges from a finite field at one k-point. The spectrum is VASP's, of independent electrons on a 3×3×3 mesh, with the empty bands raised by HSE06's shift. Tauc's line is fitted where α is 30,000 to 200,000 per cm, and no gap is given where it ends well below the cells' lowest transitions. The index is at 633 nm, from our DFT code's ε∞, with that spectrum's dispersion.", "check_against_measurements": {"summary": "Against measurements on dense films and bulk glasses of oxides and oxynitrides, this method's mean error, and its root-mean-square error in a change, were: density 1% low and 5% (45 cases); Young's modulus 18% low and 21% (29 cases); index 1% high and 3% (34 cases); dielectric constant κ 3% low and 37% (76 cases); Tauc gap 13% low and 23% (31 cases, and 1 with no value). Over amorphous materials of all sorts, they were 1% high and 2% for 50 bond lengths, and 1% high and 13% for 53 coordination numbers. No formation energy or thermal conductivity was compared. Those cases had ε∞ from VASP's finite field at one k-point, so the index and κ with our DFT code's ε∞ haven't been compared with measurements.", "properties": {"density": {"bar": "met", "least_change_taken_as_resolved": "12%"}, "Young's modulus": {"bar": "missed, with an error in a change of 21% (23% among films), against a bar of 11% and 64% for predicting no change", "least_change_taken_as_resolved": "26%"}, "refractive index": {"bar": "missed, with an error in a change of 4.1% among films, against a bar of 3.5% and 19% for predicting no change", "least_change_taken_as_resolved": "7%"}, "dielectric constant κ": {"bar": "missed, with an error in a change of 37% (45% among films), against a bar of 15% and 90% for predicting no change", "least_change_taken_as_resolved": "57%"}, "mean bond length": {"bar": "missed, with an error in a change of 2.7% among films, against a bar of 2% and 22% for predicting no change", "least_change_taken_as_resolved": "4%"}, "mean coordination number": {"bar": "missed, with an error in a change of 13% (15% among films), against a bar of 10% and 69% for predicting no change", "least_change_taken_as_resolved": "17%"}}}, "atoms_in_the_cell": {"In": 36, "O": 62, "Sn": 4}, "density_g_per_cm3": 6.793, "youngs_modulus_gpa": 107.156, "mean_coordination": 5.65, "mean_bond_length_angstrom": 2.141, "formation_energy_ev_per_atom": -1.773, "static_dielectric_constant": 14.807, "refractive_index": 2.202, "bulk_modulus_gpa": 117.305, "shear_modulus_gpa": 39.754, "electronic_dielectric_constant": 4.495, "hse06_gap_between_levels_at_gamma_ev": 2.084, "failures": [], "structure_from_the_learned_potential": {"cubic_cell_side_angstrom": 11.13, "positions_angstrom": {"In": [[6.526, 4.183, 9.711], [8.13, 1.027, 5.044], [7.324, 9.762, 2.589], [0.636, 7.868, 8.847], [5.592, 5.731, 6.75], [4.397, 10.434, 1.559], [2.312, 10.193, 5.032], [3.257, 10.818, 8.077], [10.912, 3.871, 4.249], [3.735, 1.744, 3.474], [3.79, 2.421, 9.807], [4.013, 4.421, 1.513], [3.275, 7.485, 6.369], [0.737, 11.055, 10.02], [0.991, 10.038, 2.106], [10.929, 1.107, 6.739], [9.95, 9.489, 5.289], [8.193, 6.932, 4.243], [6.371, 1.621, 1.518], [9.008, 6.006, 9.381], [6.594, 6.94, 1.051], [0.845, 3.561, 9.001], [9.713, 8.283, 0.694], [8.901, 1.941, 9.413], [4.36, 7.165, 3.378], [0.858, 7.232, 3.807], [5.478, 1.967, 6.549], [9.171, 4.442, 1.193], [6.041, 9.39, 5.92], [3.354, 8.306, 10.476], [9.626, 1.021, 1.821], [8.136, 3.813, 6.727], [6.137, 0.182, 9.954], [2.533, 3.817, 6.16], [0.85, 2.731, 1.319], [10.881, 6.089, 6.531]], "O": [[4.609, 1.121, 0.268], [2.385, 0.989, 9.516], [7.12, 8.913, 7.673], [2.751, 3.534, 8.231], [7.835, 9.053, 4.624], [11.038, 5.302, 8.465], [1.455, 4.086, 10.96], [7.951, 0.579, 2.972], [8.149, 7.851, 2.088], [7.033, 2.819, 5.055], [4.675, 4.064, 10.699], [0.609, 0.626, 0.863], [0.026, 4.768, 2.092], [5.445, 8.594, 2.278], [10.958, 1.641, 8.903], [2.569, 11.099, 3.197], [2.844, 6.118, 1.878], [10.548, 9.33, 10.058], [3.75, 5.434, 5.788], [9.765, 7.518, 8.092], [10.098, 7.409, 4.958], [4.883, 1.118, 8.391], [5.338, 7.555, 5.279], [4.907, 9.589, 9.487], [2.03, 9.447, 9.166], [9.848, 2.571, 0.281], [8.186, 11.067, 9.423], [1.662, 0.102, 6.677], [5.627, 5.702, 2.516], [7.628, 5.369, 0.009], [0.652, 2.958, 6.028], [8.845, 1.859, 7.026], [8.565, 3.989, 8.84], [5.285, 0.408, 3.051], [2.633, 3.034, 2.301], [3.904, 9.672, 6.389], [10.204, 6.274, 0.008], [5.243, 3.151, 2.74], [5.143, 7.184, 10.753], [6.937, 6.095, 8.492], [8.472, 5.293, 3.023], [3.759, 2.257, 5.467], [6.062, 3.74, 7.542], [6.994, 5.436, 5.21], [6.594, 10.643, 0.809], [7.791, 3.048, 2.069], [10.08, 10.144, 7.274], [4.517, 7.15, 8.005], [0.58, 9.383, 4.112], [1.809, 6.923, 10.295], [6.984, 2.176, 10.391], [10.06, 0.392, 4.913], [9.568, 4.746, 5.623], [10.798, 2.26, 3.01], [1.052, 5.437, 4.87], [6.443, 0.246, 5.93], [7.968, 8.139, 10.176], [2.755, 8.02, 4.33], [2.716, 9.453, 0.946], [0.463, 7.724, 1.807], [1.277, 7.541, 6.898], [9.906, 10.046, 1.824]], "Sn": [[1.062, 5.972, 0.766], [6.085, 7.88, 9.089], [6.84, 4.168, 3.508], [8.893, 9.354, 8.673]]}}, "structure_relaxed_by_dft": {"cubic_cell_side_angstrom": 11.103, "positions_angstrom": {"In": [[6.503, 4.173, 9.688], [8.106, 1.019, 5.035], [7.275, 9.749, 2.589], [0.627, 7.844, 8.824], [5.579, 5.72, 6.727], [4.364, 10.412, 1.547], [2.304, 10.169, 5.013], [3.247, 10.791, 8.059], [10.886, 3.852, 4.237], [3.738, 1.731, 3.467], [3.766, 2.425, 9.789], [4.007, 4.408, 1.517], [3.259, 7.477, 6.356], [0.732, 11.021, 9.996], [0.985, 10.007, 2.095], [10.902, 1.099, 6.727], [9.928, 9.463, 5.272], [8.162, 6.929, 4.223], [6.362, 1.62, 1.509], [8.99, 5.983, 9.357], [6.579, 6.926, 1.043], [0.847, 3.544, 8.969], [9.683, 8.262, 0.703], [8.882, 1.934, 9.397], [4.348, 7.146, 3.37], [0.857, 7.205, 3.793], [5.457, 1.968, 6.541], [9.158, 4.436, 1.185], [6.023, 9.371, 5.905], [3.345, 8.276, 10.438], [9.599, 1.021, 1.823], [8.113, 3.804, 6.716], [6.117, 0.183, 9.923], [2.52, 3.827, 6.132], [0.865, 2.715, 1.313], [10.848, 6.075, 6.512]], "O": [[4.575, 1.129, 0.285], [2.366, 0.998, 9.485], [7.098, 8.89, 7.658], [2.757, 3.545, 8.204], [7.815, 9.049, 4.619], [11.013, 5.292, 8.447], [1.48, 4.069, 10.929], [7.925, 0.583, 2.963], [8.121, 7.843, 2.096], [7.015, 2.813, 5.041], [4.663, 4.061, 10.68], [0.618, 0.623, 0.86], [0.039, 4.756, 2.09], [5.414, 8.572, 2.255], [10.928, 1.629, 8.882], [2.569, 11.071, 3.174], [2.841, 6.11, 1.881], [10.515, 9.297, 10.04], [3.745, 5.433, 5.752], [9.725, 7.495, 8.059], [10.067, 7.382, 4.942], [4.867, 1.122, 8.382], [5.349, 7.534, 5.255], [4.893, 9.565, 9.466], [2.022, 9.416, 9.135], [9.841, 2.566, 0.272], [8.161, 11.042, 9.385], [1.661, 0.105, 6.658], [5.627, 5.686, 2.518], [7.605, 5.351, 0.013], [0.648, 2.947, 6.024], [8.817, 1.848, 7.016], [8.547, 3.973, 8.826], [5.286, 0.381, 3.051], [2.621, 3.045, 2.331], [3.898, 9.649, 6.374], [10.182, 6.256, 0.006], [5.238, 3.136, 2.737], [5.121, 7.148, 10.725], [6.925, 6.08, 8.464], [8.472, 5.286, 3.015], [3.744, 2.261, 5.453], [6.036, 3.735, 7.534], [6.987, 5.423, 5.2], [6.585, 10.616, 0.789], [7.791, 3.04, 2.065], [10.074, 10.111, 7.261], [4.494, 7.128, 7.993], [0.575, 9.36, 4.097], [1.805, 6.895, 10.261], [6.963, 2.171, 10.372], [10.039, 0.393, 4.898], [9.549, 4.72, 5.613], [10.783, 2.244, 3.005], [1.06, 5.413, 4.863], [6.426, 0.249, 5.939], [7.939, 8.115, 10.164], [2.747, 8.004, 4.319], [2.69, 9.428, 0.922], [0.462, 7.707, 1.794], [1.262, 7.534, 6.87], [9.882, 10.023, 1.82]], "Sn": [[1.068, 5.952, 0.76], [6.066, 7.855, 9.07], [6.839, 4.158, 3.5], [8.869, 9.328, 8.65]]}}, "run_times": ["melt and quench on the learned potential PET-MAD-S 1.6 (102 atoms): 4,079 s on 16 vCPUs (AMD EPYC).", "r²SCAN response to a field in our DFT code, 4 runs (97 to 102 atoms): 28 to 39 s each on one H100."]}